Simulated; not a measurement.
{"formula": "Ca2GaTaO6", "space_group": "P2_1/c", "property": "Seebeck coefficient against doping and temperature", "of": {"carriers": "holes"}, "method": {"name": "Boltzmann equation at a constant relaxation time, on r²SCAN's bands with spin–orbit coupling", "program": "The DFT code and BoltzTraP2 26.3.1", "known_error": "In our only tests with gaps over 1 eV in r²SCAN, on three oxides and TiCoSb, whose gaps reach 2.2 eV, it fell short of all 14 measured coefficients, typically by a third."}, "notes": ["BoltzTraP2 interpolated the bands from 155 k-points that symmetry leaves distinct, and misses further points near the edges by about 3 meV.", "Each mass is that of one parabolic band with as many holes and the same conductivity or Seebeck coefficient.", "The values without an axis are for grains of all orientations side by side. In so low a symmetry the axes are the conductivity's principal ones, which are found anew at each doping and temperature.", "While one sign of carrier conducts, the coefficient depends on how the relaxation time changes with energy, and not on its length. The second set of values has scattering in proportion to the density of states, which in doped crystals missed measurements by more, nearly always falling short, and sometimes had the wrong sign.", "Doping only moves the Fermi level in the static crystal's bands, which is crude at 10²¹ per cm³. Phonon drag and polarons are left out, and whether the crystal can be so doped or so heated isn't calculated.", "The remaining notes are on the crystal's structure and ground state.", "In a wide-gap oxide of Ti, V, Nb, Ta, Mo or W, the gap in r²SCAN is typically 0 to 15% below the measured edge of absorption, by our tests."], "caution": "Some of these results are doubtful; see the notes after them.", "values": {"net_doping_per_cm3": [1e+18, 1e+19, 1e+20, 1e+21], "seebeck_coefficient_microvolt_per_K": {"300 K": [762, 564, 367, 182], "600 K": [869, 671, 473, 279], "900 K": [930, 732, 534, 338]}, "seebeck_coefficient_with_scattering_by_density_of_states_microvolt_per_K": {"300 K": [678, 480, 284, 100], "600 K": [798, 600, 402, 211], "900 K": [877, 680, 482, 289]}, "seebeck_coefficient_by_axis_microvolt_per_K": {"best conducting": {"300 K": [755, 557, 360, 175], "600 K": [882, 684, 486, 292], "900 K": [940, 742, 544, 347]}, "second": {"300 K": [771, 573, 376, 193], "600 K": [859, 661, 463, 269], "900 K": [923, 725, 527, 331]}, "third": {"300 K": [761, 563, 365, 177], "600 K": [865, 667, 469, 275], "900 K": [924, 726, 528, 332]}}, "conductivity_over_relaxation_time_1e18_per_ohm_m_s": {"300 K": [0.0051, 0.051, 0.5, 4.2], "600 K": [0.0026, 0.026, 0.26, 2.5], "900 K": [0.002, 0.02, 0.2, 2.0]}, "conductivity_over_relaxation_time_by_axis_1e18_per_ohm_m_s": {"best conducting": {"300 K": [0.0055, 0.055, 0.54, 4.5], "600 K": [0.0029, 0.029, 0.29, 2.7], "900 K": [0.0023, 0.023, 0.23, 2.3]}, "second": {"300 K": [0.0051, 0.051, 0.5, 4.3], "600 K": [0.0026, 0.026, 0.26, 2.4], "900 K": [0.0019, 0.019, 0.19, 1.9]}, "third": {"300 K": [0.0048, 0.048, 0.47, 3.9], "600 K": [0.0024, 0.024, 0.24, 2.2], "900 K": [0.0018, 0.018, 0.18, 1.7]}}, "fermi_level_below_the_valence_band_top_eV": {"300 K": [-0.17, -0.11, -0.05, 0.01], "600 K": [-0.42, -0.3, -0.18, -0.06], "900 K": [-0.68, -0.5, -0.32, -0.14]}, "conductivity_mass_in_electron_masses": {"300 K": [5.5, 5.5, 5.6, 6.7], "600 K": [11, 11, 11, 11], "900 K": [14, 14, 14, 14]}, "seebeck_mass_in_electron_masses": {"300 K": [8.0, 8.0, 8.1, 8.2], "600 K": [9.2, 9.2, 9.2, 9.3], "900 K": [9.8, 9.8, 9.8, 9.9]}, "highest_power_factor_over_relaxation_time_1e10_W_per_m_K2_s": {"300 K": 14, "600 K": 19, "900 K": 22}, "doping_at_that_power_factor_per_cm3": {"300 K": 1e+21, "600 K": 1e+21, "900 K": 1e+21}, "seebeck_coefficient_at_that_power_factor_microvolt_per_K": {"300 K": 182, "600 K": 279, "900 K": 338}, "gap_of_these_bands_eV": 4.88}, "structure": {"cell": {"a": 5.404, "b": 5.514, "c": 9.388, "beta": 124.96}, "sites": [["Ca", "4e", 0.2383, 0.045, 0.7486], ["Ga", "2a", 0, 0, 0], ["Ta", "2d", 0.5, 0, 0.5], ["O", "4e", 0.1639, 0.2073, 0.4573], ["O", "4e", 0.2494, 0.7086, 0.4555], ["O", "4e", 0.3332, 0.023, 0.2498]], "relaxed_in": "r²SCAN", "starting_structure": "a guess, made by putting other elements into a known structure and scaling its cell"}, "ground_state": {"method": "r²SCAN", "program": "dft", "energy_above_hull_meV_per_atom": 0, "magnetic_order": "none"}, "notes_on_the_results": {"notes": ["The holes are so heavy that they may hop rather than move in bands, which the calculation assumes.", "The bands have a gap of 4.88 eV, against a gap of 4.95 eV without spin–orbit coupling.", "Within 0.3 eV of their top, the valence bands have maxima at a point near k = (0.28, 0.26, −0.34) (4 valleys), at the zone-boundary point k = (0, 0, 0.5) (one valley, shared by 2 bands, 0.03 eV lower), at a point near k = (0.28, 0, −0.3) (2 valleys, 0.07 eV lower), at the zone-boundary point k = (0.5, 0, 0) (one valley, 0.08 eV lower) and further off at other points. Here k is in the reciprocal axes of the conventional cell. Valleys with a barrier of under 15 meV between them count as one.", "The highest power factor is sought among the dopings of 10¹⁷ to 10²¹ per cm³ that give the coefficient the carriers' own sign, and leave the Fermi level within 0.5 eV of the gap. At 300, 600 and 900 K it is still rising at one of those limits."]}, "run_times": {"this_property": ["r²SCAN+SOC single point with band energies, 2 runs (20 atoms, 36 k-points): 39 s (bands at 63 k-points) and 66 s (bands at 132 k-points) on 16 vCPUs (AMD EPYC).", "BoltzTraP2, band interpolation and Boltzmann transport (20 atoms, 22 bands, 155 irreducible k-points): 6 s on 4 vCPUs (AMD EPYC).", "BoltzTraP2, band interpolation and search for valleys (20 atoms, 22 bands, 155 irreducible k-points): 2 s on 4 vCPUs (AMD EPYC).", "Together these used 29 vCPU-minutes."]}}